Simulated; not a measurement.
{"formula": "Y5Fe2Au", "space_group": "I4/mcm", "property": "relaxed structure and formation energy", "method": {"name": "r²SCAN", "program": "our DFT code", "known_error": "On magnetic metals in our tests, it missed measured formation enthalpies by 0.08 eV per atom and volumes by 2% on average. Its competing phases and elements may have used any of our builds. Put on one zero, their energies agreed within 0.13 meV per atom in nine of ten, but about one magnetic run in fifty ended in another state."}, "notes": ["A learned potential took the relaxation's first steps, and DFT finished it. No distortion of lower symmetry was looked for, except any that an order of spins or orbitals brings, so the crystal may be unstable against one.", "The values with spin–orbit coupling rest on a further run, with no atom moved and the spins started along c. All the others leave it out. In our tests on six compounds, our DFT code and VASP differed by 0.01 eV per atom on average in the coupling's effect on the formation energy.", "The hull is built from a list of measured and predicted phases of these elements, in the same method. Most of those were relaxed by a learned potential and then loosely by DFT, which in a few left the potential's cell as it was.", "In our tests the cohesive energies of 22 transition metals missed by 0.4 eV per atom on average, and a compound carries its elements' errors in proportion.", "The states at the Fermi level are averaged over about 0.1 eV.", "A label such as Y1 counts that element's sites, in the structure's order.", "The formation energy is relative to hcp Y (ferromagnetic in r²SCAN, unlike the real metal; the moments lower that metal by about 40 meV per Y atom), ferromagnetic bcc Fe and fcc Au.", "Our list of phases has no other structure of this formula, so none was compared.", "r²SCAN puts the magnetic metals Cr, Fe and Co too low in energy beside many of their compounds, so one that has been made can seem unstable, most of all where that element is among its competing phases. In our tests, the formation energies of CoSb, Co₂P, Zr₂Co, HfCo₂, FeGe, FeSi and Cr₃Si lay about 0.1 to 0.2 eV per atom above measured ones, but those of Pt's alloys with Cr or Fe (CrPt₃, FePt, FePt₃ and Fe₃Pt) lay about as far below.", "r²SCAN can give a metal moments that are too large, or that the real one lacks, and can choose the wrong order."], "values": {"formation_energy_eV_per_atom": -0.187, "energy_above_hull_meV_per_atom": 85, "cohesive_energy_eV_per_atom": 4.36, "band_gap_eV": 0.0, "states_at_fermi_level_per_eV_per_atom": 0.76, "unenhanced_sommerfeld_coefficient_mJ_per_K2_per_mol_of_atoms": 1.79, "density_g_per_cm3": 6.32, "volume_Å3_per_atom": 24.75, "magnetic_order": "ferromagnetic", "kind_of_order_is_decided_in_this_method": true, "net_moment_μB_per_formula_unit": 2.07, "formation_energy_with_spin_orbit_eV_per_atom": -0.2, "band_gap_with_spin_orbit_eV": 0.0, "states_at_fermi_level_with_spin_orbit_per_eV_per_atom": 0.78, "dimensions_of_bonding": 3, "is_polar": false, "nearest_neighbours_Å": {"Fe–Fe": 2.25, "Y–Fe": 2.99, "Y–Au": 3.13}, "neighbours": {"Y1": "4 Fe at 2.99 Å, 8 Y at 3.43 Å and 2 Au at 3.66 Å", "Y2": "3 Fe (2 at 3.01 and 1 at 3.07 Å), 2 Au at 3.13 Å and 8 Y at 3.43 to 3.83 Å", "Fe": "1 Fe at 2.25 Å and 8 Y (2 at 2.99, 4 at 3.01 and 2 at 3.07 Å)", "Au": "10 Y (8 at 3.13 and 2 at 3.66 Å)"}, "lowest_mixture_of_other_formulas": [{"formula": "Y2Au", "space_group": "Pnma", "share_of_atoms": 0.375, "formation_energy_eV_per_atom": -0.709, "structure_is_from": "the Materials Project"}, {"formula": "Y6Fe23", "space_group": "Fm-3m", "share_of_atoms": 0.315, "formation_energy_eV_per_atom": -0.017, "structure_is_from": "the Materials Project"}, {"formula": "Y", "share_of_atoms": 0.31}], "energy_above_that_mixture_meV_per_atom": 85}, "structure": {"cell": {"a": 7.357, "c": 14.636}, "sites": [["Y", "4c", 0, 0, 0], ["Y", "16l", 0.1765, 0.6765, 0.1434], ["Fe", "8h", 0.3917, 0.8917, 0], ["Au", "4a", 0, 0, 0.25]], "relaxed_in": "r²SCAN", "before_relaxation": {"source": "a guess, made by putting other elements into a known structure and scaling its cell", "space_group": "I4/mcm", "cell": {"a": 7.42, "c": 14.037}, "sites": [["Y", "4c", 0, 0, 0], ["Y", "16l", 0.1733, 0.6733, 0.1379], ["Fe", "8h", 0.388, 0.888, 0], ["Au", "4a", 0, 0, 0.25]]}}, "run_times": {"relaxation_and_ground_state": ["The learned potential PET-OMat, first guess at the structure, which DFT may not use (16 atoms): 9 s on 4 vCPUs (AMD EPYC).", "Our DFT code, r²SCAN single point, 2 runs (16 atoms): 28 s (147 k-points, light settings) and 36 s (32 k-points, spin-polarised) on 4 vCPUs (Intel Xeon).", "Our DFT code, r²SCAN single point, 16 runs (spin-polarised): from 8 s (16 atoms, 128 k-points, light settings) to 3.6 min (64 atoms, 32 k-points, light settings) on 16 vCPUs, summing to 13 min.", "Our DFT code, r²SCAN relaxation, 4 runs (spin-polarised): from 21 s (16 atoms, 5×5×5 k-mesh, 6 steps) to 3.8 min (64 atoms, 32 k-points, 4 steps) on 16 vCPUs, summing to 7.6 min.", "Our DFT code, r²SCAN single point with band energies (16 atoms, 256 k-points, bands at 70 k-points, spin-polarised): 36 s on 16 vCPUs (AMD EPYC).", "Our DFT code, r²SCAN single point with density of states (16 atoms, 75 k-points, 600-point k-mesh for the density of states, spin-polarised): 22 s on 16 vCPUs (AMD EPYC).", "Our DFT code, r²SCAN+SOC single point with density of states (16 atoms, 75 k-points, 600-point k-mesh for the density of states): 75 s on 16 vCPUs (AMD EPYC).", "Together these used 6.1 vCPU-hours."]}}